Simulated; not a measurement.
{"formula": "Nb12MoAl3", "space_group": "Pmmm", "property": "orbital make-up of the electronic states", "method": {"name": "r²SCAN, with Löwdin's projections of the states", "program": "our DFT code", "known_error": "In our tests on 61 crystals, our DFT code and VASP agreed within 0.05 eV on a centre and 1 point on a share nine times in ten, but another choice of orbitals often changes a share by 10 to 60% of itself, and typically moves a centre by 0.1 eV, or by 0.3 for an early metal's d and 0.7 for a metal's p."}, "notes": ["Our DFT code projects the states on free atoms' orbitals, made orthogonal by Löwdin's method, and our own script averages over energy, so counts and shares are approximate.", "A shell's centre is the mean energy of the middle 80% of its filled states, over all its element's atoms, and its marks are the means around their 10% and 90% points. Its count includes its share of the bonds, so a formally empty shell has one too.", "Energies are from the Fermi level, and states are counted down to −17 eV. A shell may have gaps between its marks, so its centre is a mean and needn't be a level. Weight in a distant band can pull a mark far out, and the centre too.", "Densities of states are of both spins, and are converged to about 5%, except beside narrow peaks and in dips. Those at the Fermi level are averaged over about 0.1 eV, so beside a steep edge they take in its tail.", "The rest of the states lies in shells that aren't named, such as most elements' outer s, or in no orbital, as between the atoms. Most metals' empty p shells aren't projected on, so their neighbours' counts and shares take in part of that weight."], "values": {"filled_shells": {"Nb 4d": {"electrons_per_atom": 4.3, "centre_eV": -1.85, "lower_mark_eV": -3.7, "upper_mark_eV": -0.4}, "Mo 4d": {"electrons_per_atom": 5.2, "centre_eV": -1.96, "lower_mark_eV": -3.5, "upper_mark_eV": -0.5}, "Al 3p": {"electrons_per_atom": 2.2, "centre_eV": -2.44, "lower_mark_eV": -4.2, "upper_mark_eV": -0.7}}, "states_at_the_fermi_level_per_eV_per_atom": 0.95, "mean_states_per_eV_per_atom_in_ranges_from_the_fermi_level": {"−1.5 to 0 eV": 1.1, "−0.3 to 0 eV": 1.06, "0 to 0.3 eV": 0.89, "0 to 1.5 eV": 0.67}, "shares_at_the_fermi_level_percent": {"Nb 4d": 81, "Al 3p": 6, "Mo 4d": 3, "the rest": 10}, "states_at_the_fermi_level_per_eV_per_atom_of_its_element": {"Nb 4d": 1.03, "Mo 4d": 0.47, "Al 3p": 0.28}}, "structure": {"cell": {"a": 5.175, "b": 5.225, "c": 10.328}, "sites": [["Nb", "2i", 0.2546, 0, 0], ["Nb", "2j", 0.2568, 0, 0.5], ["Nb", "2r", 0, 0.5, 0.1229], ["Nb", "2r", 0, 0.5, 0.374], ["Nb", "4v", 0.5, 0.2545, 0.2495], ["Mo", "1f", 0.5, 0.5, 0], ["Al", "1h", 0.5, 0.5, 0.5], ["Al", "2q", 0, 0, 0.2512]], "relaxed_in": "r²SCAN", "starting_structure": "a calculated one from the Alexandria database"}, "ground_state": {"method": "r²SCAN", "program": "our DFT code", "energy_above_hull_meV_per_atom": 19, "magnetic_order": "none"}, "notes_on_the_results": {"notes": ["Within 1.5 eV of the Fermi level the density of states, per eV and atom and averaged over about 0.1 eV, is highest (1.25) at −0.95 eV. Within 1.5 eV of the Fermi level it is lowest (0.50) at +0.70 eV."]}, "run_times": {"this_property": ["Our DFT code, r²SCAN single point with density of states (16 atoms, 196 k-points, 1,183-point k-mesh for the density of states): 37 s on 16 vCPUs (AMD EPYC)."]}}